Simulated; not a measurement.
{"formula": "Al2CrS4", "space_group": "Fd-3m", "property": "optical response and colour of a metal", "method": {"name": "r²SCAN", "program": "dft", "known_error": "In our tests on 21 metals, its reflectance near 633 nm missed the measured one by 4 percentage points in the median, but by 19 to 28 in copper, TiN and AuAl₂, and in an earlier test by 38 in VN."}, "notes": ["The spectrum is that of independent particles, without local fields or spin–orbit coupling. The free electrons' damping isn't calculated, but taken as 0.1 eV. The transitions between bands are smeared by 0.1 eV, and their lifetimes, which would smooth peaks and dips, are left out.", "A reflectance is a flat surface's at normal incidence, and the colour is that of its mirror reflection in daylight. They and ε are means over polarisations. The film is free-standing and has that mean ε, and the sunlight is AM1.5G. The sphere is far smaller than the wavelength, and a value for a range is a mean over photon energy.", "These are the figures of the magnetic order that is given, and can change much with that order. The plasma energy and colour can be far off if the moments are false.", "The lowest plasmon is taken as the first energy at which ε₁ rises through zero with an ε₂ under 2, or under 5 if that zero is sharp. The strongest peak of energy loss can lie far higher.", "The remaining notes are on the crystal's structure and ground state.", "Without a U, r²SCAN can turn an insulating sulfide or selenide with moments into a metal, as r²SCAN did GaV₄S₈ in our tests, though most such metals had no gap in HSE06 either.", "r²SCAN can give a metal moments that are too large, or that the real one lacks, and can choose the wrong order."], "caution": "The crystal's structure or ground state is in some doubt; see the notes after the results.", "structure": {"origin_choice": 2, "cell": {"a": 10.086}, "sites": [["Al", "16c", 0, 0, 0], ["Cr", "8b", 0.375, 0.375, 0.375], ["S", "32e", 0.2398, 0.2398, 0.2398]], "relaxed_in": "r²SCAN", "starting_structure": "a guess, made by putting other elements into another crystal's structure, and relaxing or resizing it with learned potentials"}, "values": {"unscreened_plasma_energy_of_free_electrons_eV": 1.41, "lowest_plasmon_eV": 1.11, "interband_onset_eV": null, "width_of_clear_window_above_plasmon_eV": 0.0, "reflectance_percent": {"450 nm": 20, "550 nm": 19, "633 nm": 15, "650 nm": 14}, "permittivity_at_633_nm": {"ε1": 5.0, "ε2": 0.04}, "interband_ε2": {"0.5 eV": 14, "0.75 eV": 3.6, "1 eV": 1.9, "1.25 eV": 1.3, "1.5 eV": 1.0, "2 eV": 0.02, "3 eV": 1.7, "5 eV": 7.8}, "colour_CIELAB": {"L*": 50, "a*": -7, "b*": -2, "C*": 7}, "sunlight_absorbed_by_an_opaque_piece_percent": 77, "daylight_through_a_10_nm_film_percent": 85, "absorption_of_a_small_sphere_in_water_um2_per_um3": {"400 to 700 nm": 3.1, "700 to 1350 nm": 9.6}, "mean_interband_ε2_from_800_to_2500_nm": 3.2}, "ground_state": {"method": "r²SCAN", "program": "dft", "energy_above_hull_meV_per_atom": 76, "magnetic_order": "ferromagnetic"}, "notes_on_the_results": {"notes": ["With the transitions between bands, the lowest plasmon lies at 1.11 eV, where the mean ε₁ rises through zero and ε₂, with the free electrons' part, is 1.6.", "Up to 8 eV, the mean ε₂ of the transitions between bands has local peaks of 8.5 at 5.1 eV and 9.2 at 6.3 eV. It is already over 1 at 0.3 eV, the lowest energy that is looked at, so no onset is given. But it falls under 1 higher up. Counting only energies below 5 eV, it stays there longest from 1.52 eV, and that stretch ends at 2.34 eV. It is over 1 at the plasmon, so no clear window, in which it would stay under 1, opens there.", "Between 0.5 and 5 eV, a small sphere of it in water absorbs with its most prominent peak at 0.94 eV, where its cross-section for each volume is 36 μm² per μm³ and ε is −2.7 + 2.5i. The sphere's plasmon needs ε₁ near −3.5 and a small ε₂.", "The remaining notes are on the crystal's structure and ground state.", "Another structure of this formula, one from the Materials Project in space group Imma, lies 43 meV per atom below the crystal.", "The Cr ions lie on a symmetry axis and, by a rough count from the net moment, may have their d level partly filled. Uniform strains that split it led to no clearly lower state, but no run started from a Jahn–Teller distortion that alternates from ion to ion. So r²SCAN could have missed a gap that needs such a distortion, or an order of the orbitals or charges."]}, "run_times": {"this_property": ["r²SCAN single point with independent-particle optics (14 atoms, 8×8×8 k-mesh, 134 bands, k·p interpolation between the k-points, spin-polarised): 42 s on 16 vCPUs (Intel Xeon)."]}}